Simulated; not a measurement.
{"property": "adsorption energy", "adsorbate": "AlMe2Cl", "adsorbate_name": "chlorodimethylaluminium", "adsorbate_formula": "C2H6AlCl", "surface": "a free monolayer of WS₂", "series": ["Adsorption of the methylaluminium chlorides on a free monolayer of WS₂, changing the number of Cl", "Adsorption of compounds of Al on a free monolayer of WS₂, changing the ligands", "Adsorption of AlMe2Cl on layered materials, changing the material"], "definition": "The energy of the slab with one adsorbate, less those of the relaxed clean slab and the free adsorbate, so that a negative one means binding. It has no zero-point, thermal or spin–orbit term.", "method": "Plane-wave PAW DFT, with a dipole correction and Gaussian smearing of 0.01 eV, extrapolated to none. r²SCAN+rVV10 relaxed the slabs at a cutoff of 570 eV with a shifted 2×2 mesh. rev-vdW-DF2, RPBE-D3, HSE06-D3 and ωB97M-V are self-consistent single points on those structures, at 510 eV (570 for ωB97M-V). D3 is the dftd3 library's, with zero damping for RPBE and Becke–Johnson damping for HSE06. The free adsorbate is in a box, at Γ, relaxed from a conformer that the learned potential OrbMol chose. The DFT code's cutoffs are the middle of a smooth edge, and its single points have its search for lower electronic states. The slab's runs have no spin, and that with the adsorbate was tested for a magnetic state.", "slab": "The sheet has the bulk crystal's lattice, and one atom is held so that it can't drift. Its cell has 32 S and 16 W, and one adsorbate on one side, which is 0.72 per nm².", "search": "The learned potential PET-MAD with D3 and another learned potential proposed poses from 240 starts and 48 further moves. DFT took a few steps in 10 trials, and went on to relax 3. The search was for the whole molecule, and didn't look for its reactions, whose products may lie much lower. Starts were put in contact, so a barrier may lie between the gas and a structure here.", "known_errors": "Against 9 measured energies of hydrocarbons, N₂ and CO on graphite or graphene, r²SCAN+rVV10 passed our check. It missed them by 0.01 eV on average (3% of their mean), and changes between like cases by 0.02 eV (7%). The other methods' errors in the energies were 6% in rev-vdW-DF2 and 6% in RPBE-D3. None of those adsorbates had Al or Cl, so this case counts as unchecked. In 76 adsorptions of molecules on silicon and, less often, its oxide and nitride, mostly weak ones, the mean differences from our values corrected to CCSD(T) were 8% (0.05 eV) for r²SCAN+rVV10, 10% for rev-vdW-DF2, 12% for ωB97M-V, 15% for RPBE-D3 and 17% for HSE06-D3. In 70 random cases, two searches that were at least as thorough as this one differed by over 0.05 eV in five (by up to 1.2 eV, or about 50%), and in a sixth only one of them found a minimum with the molecule whole. So a lower structure is missed in a few per cent or more. In 25 cases, 1.3 to 2 times the area moved the energy by 0.02 eV on average (1%), and 0.19 at most. In 27 cases on nine crystalline faces, a slab half as thick again moved it by 0.01 eV on average (1%) and 0.08 at most, but on rutile TiO₂(110) the thickness moved it by up to 0.3 eV (12%).", "notes": ["The energies count from a single molecule, but its vapour can be largely dimers or larger clusters, from which it would bind less strongly."], "adsorption_energy_eV": {"r²SCAN+rVV10": -0.55, "rev-vdW-DF2": -0.53, "RPBE-D3": -0.63, "HSE06-D3": -0.86, "ωB97M-V": -0.63}, "agreement": "The 5 functionals agree on the sign. They span 0.33 eV, or 60% of r²SCAN+rVV10's value.", "the_same_from_half_of_[AlMe2Cl]2_eV": {"r²SCAN+rVV10": 0.17, "rev-vdW-DF2": 0.11, "RPBE-D3": -0.06, "HSE06-D3": -0.15, "ωB97M-V": 0.06}, "log10_of_the_desorption_rate_per_s": {"about": "Only an estimate, which takes the binding energy for the barrier. Its prefactor of 1e16 per second is assumed, and could be off by two or three powers of ten. Each 0.1 eV of error in the energy is about another, and r²SCAN+rVV10 mostly binds too strongly, so the true rate is probably higher, and may lie outside the range. A reaction may come first.", "150 °C": {"r²SCAN+rVV10": 9, "range_over_the_functionals": [6, 10]}, "300 °C": {"r²SCAN+rVV10": 11, "range_over_the_functionals": [8, 11]}}, "in_r²SCAN+rVV10": {"geometry": {"about": "A bond here is a distance within 0.4 Å of the sum of two covalent radii, or 0.3 Å with H, and a partial one within about 0.7 Å.", "binding": "Its Al is near enough to the surface's S for a long or partial bond.", "bonds_to_the_surface": {"adsorbate Al (which had bonds to 2 C and 1 Cl) to surface S (which had bonds to 3 W)": {"ang": [2.8], "bond_index_ICOBI": [0.28]}}, "height_of_its_lowest_Al_over_the_outermost_S_ang": 2.81, "its_most_changed_bonds_free_and_adsorbed_ang": {"Al–Cl": [[2.112, 2.135]]}, "angles_free_and_adsorbed_deg": {"at its bonded Al": [[116.4, 116.5, 127.1], [114.7, 115.5, 122.8]]}, "largest_move_in_the_slab_but_for_H_ang": {"S": 0.03}, "shortest_distance_to_its_periodic_images_ang": 7.89}, "parts_of_the_energy_eV": {"straining_the_slab": 0.01, "straining_the_adsorbate": 0.13, "joining_the_two_in_those_shapes": -0.69}, "rVV10's_term_within_the_whole_eV": -0.35, "bader_charges_e": {"net_on_the_adsorbate's_atoms": 0.01, "at_its_closest_bonds_before_and_after": {"adsorbate Al (which had bonds to 2 C and 1 Cl)": [2.36, 2.37], "surface S (which had bonds to 3 W)": [-0.73, -0.86]}}, "dipole_of_the_free_adsorbate_debye": 2.09, "shift_of_the_vacuum_level_on_adsorption_eV": 0.33, "structure": {"about": "In Å, from the slab's nearest atom, with z along the outward normal.", "cell_ang": [[12.682, 0.0, 0.0], [-6.341, 10.983, 0.0], [0.0, 0.0, 24.0]], "adsorbate": ["Al 0.02 -0.14 2.80", "C -0.51 -1.98 3.12", "H -1.57 -2.17 2.93", "H -0.35 -2.15 4.20", "H 0.08 -2.73 2.60", "C 1.82 0.51 3.13", "H 2.59 -0.25 2.97", "H 1.87 0.79 4.19", "H 2.10 1.40 2.56", "Cl -1.54 1.30 3.05"], "nearest_atoms_of_the_slab": ["S 0.00 0.00 0.00", "S 1.58 2.76 -0.01", "S -1.60 -2.75 -0.02", "S 1.59 -2.75 -0.02", "S 3.18 0.00 -0.02", "S -1.59 2.77 -0.02", "S -3.18 0.00 -0.01", "S 0.00 -5.49 -0.02", "S 4.76 2.75 -0.02", "W 1.59 0.92 -1.56"]}}, "orbital_levels_from_the_vacuum_eV": {"about": "A thin slab's edges differ from a thick crystal's, and may be those of either face. An empty level within 1.2 eV of the vacuum is left out.", "r²SCAN+rVV10": {"clean_slab_over_the_whole_zone": {"highest_filled": -5.95, "lowest_empty": -3.98}, "free_adsorbate": {"highest_filled": -6.88}, "clean_slab_on_the_mesh": {"highest_filled": -6.01, "lowest_empty": -3.9}, "with_the_adsorbate_on_the_mesh": {"highest_filled": -6.32, "lowest_empty": -4.23, "shares_of_those_on_the_adsorbate": [0.02, 0.0]}}, "HSE06": {"clean_slab_over_the_whole_zone": {"highest_filled": -6.12, "lowest_empty": -3.79}, "free_adsorbate": {"highest_filled": -7.51}, "clean_slab_on_the_mesh": {"highest_filled": -6.19, "lowest_empty": -3.69}, "with_the_adsorbate_on_the_mesh": {"highest_filled": -6.55, "lowest_empty": -4.05, "shares_of_those_on_the_adsorbate": [0.0, 0.0]}}}, "runs_below": "They are those on the slab with its adsorbate, and any that ran out of memory. The references' had like inputs, and are left out with their warnings. The first steps were stopped after six on purpose, which the DFT code can call a failure.", "run_times": ["relaxations with a learned potential, and not DFT (58 atoms): 36 s on one shared H100.", "search for poses with the learned potential PET-MAD-S 1.6.0 and D3 (58 atoms): 433 s on 16 vCPUs (AMD EPYC).", "r²SCAN+rVV10 first steps from several poses in the DFT code, 3 runs (58 atoms): 317 to 510 s each on 8 vCPUs (AMD EPYC).", "r²SCAN+rVV10 relaxation, 2 runs (58 atoms): 51 to 60 s each on 8 vCPUs (AMD EPYC).", "r²SCAN+rVV10 single point, 2 runs (58 atoms): 326 to 601 s each on 8 vCPUs (AMD EPYC, Intel Xeon).", "rev-vdW-DF2 and RPBE single points (58 atoms): 59 s on 8 vCPUs (AMD EPYC).", "HSE06 single point (58 atoms): 21 s on one H200.", "ωB97M-V single point (58 atoms): 48 s on one H200.", "run in the DFT code that needed more memory: 62 s on 8 vCPUs (AMD EPYC)."]}